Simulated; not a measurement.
{"formula": "ScZr2GaC", "space_group": "P4/mmm", "property": "relaxed structure and formation energy", "method": {"name": "r²SCAN", "program": "dft", "known_error": "On alloys and other crystals with few anions or none in our tests, it missed measured formation enthalpies by 0.05 eV per atom and volumes by 1.5% on average. Its competing phases and elements may have used any of our builds. Put on one zero, their energies agreed within 0.13 meV per atom in nine of ten, but about one magnetic run in fifty ended in another state."}, "notes": ["A learned potential took the relaxation's first steps, and DFT finished it. No distortion of lower symmetry was looked for, except any that an order of spins or orbitals brings, so the crystal may be unstable against one.", "The hull is built from a list of measured and predicted phases of these elements, in the same method. Most of those were relaxed by a learned potential and then loosely by DFT, which in a few left the potential's cell as it was.", "In our tests the cohesive energies of 22 transition metals missed by 0.4 eV per atom on average, and a compound carries its elements' errors in proportion.", "The states at the Fermi level are averaged over about 0.1 eV.", "Our list of phases has no other structure of this formula, so none was compared."], "structure": {"cell": {"a": 4.507, "c": 4.429}, "sites": [["Sc", "1a", 0, 0, 0], ["Zr", "2e", 0, 0.5, 0.5], ["Ga", "1c", 0.5, 0.5, 0], ["C", "1b", 0, 0, 0.5]], "relaxed_in": "r²SCAN", "before_relaxation": {"source": "a calculated one from the Alexandria database", "space_group": "P4/mmm", "cell": {"a": 4.53, "c": 4.443}, "sites": [["Sc", "1a", 0, 0, 0], ["Zr", "2e", 0, 0.5, 0.5], ["Ga", "1c", 0.5, 0.5, 0], ["C", "1b", 0, 0, 0.5]]}}, "values": {"formation_energy_eV_per_atom": -0.685, "energy_above_hull_meV_per_atom": 97, "cohesive_energy_eV_per_atom": 5.86, "band_gap_eV": 0.0, "states_at_fermi_level_per_eV_per_atom": 0.43, "unenhanced_sommerfeld_coefficient_mJ_per_K2_per_mol_of_atoms": 1.01, "density_g_per_cm3": 5.71, "volume_Å3_per_atom": 17.99, "magnetic_order": "none", "dimensions_of_bonding": 3, "is_polar": false, "nearest_neighbours_Å": {"Sc–C": 2.21, "Zr–C": 2.25, "Zr–Ga": 3.16}, "neighbours": {"Sc": "2 C at 2.21 Å (180° apart), 8 Zr at 3.16 Å and 4 Ga at 3.19 Å", "Zr": "2 C at 2.25 Å (180° apart), 4 Sc at 3.16 Å, 4 Ga at 3.16 Å and 4 Zr at 3.19 Å", "Ga": "8 Zr at 3.16 Å and 4 Sc at 3.19 Å [cuboctahedron]", "C": "2 Sc at 2.21 Å and 4 Zr at 2.25 Å [CSc₂Zr₄ octahedron]"}, "lowest_mixture_of_other_formulas": [{"formula": "Zr3GaC", "space_group": "Cmcm", "share_of_atoms": 0.667, "formation_energy_eV_per_atom": -0.78, "structure_is_from": "Alexandria"}, {"formula": "Sc3GaC", "space_group": "Pm-3m", "share_of_atoms": 0.333, "formation_energy_eV_per_atom": -0.786, "structure_is_from": "the Materials Project"}], "energy_above_that_mixture_meV_per_atom": 97}, "notes_on_the_results": {"notes": ["The formation energy is relative to hcp Sc (ferromagnetic in r²SCAN, unlike the real metal; the moments lower that metal by about 40 meV per Sc atom), ω-Zr (lower in r²SCAN than its usual form), α-Ga and graphite.", "No lower state came from starting with parallel or opposed spins."]}, "run_times": {"relaxation_and_ground_state": ["The learned potential PET-MAD, first guess at the structure, which DFT may not use (5 atoms): 16 s on 4 vCPUs (AMD EPYC).", "r²SCAN single point, 13 runs: from 6 s (5 atoms, 384 k-points, light settings) to 24 s (10 atoms, 196 k-points, spin-polarised, light settings) on 4 vCPUs (Intel Xeon), summing to 3.1 min.", "r²SCAN relaxation (5 atoms, 384 k-points, 4 steps): 16 s on 4 vCPUs (Intel Xeon).", "r²SCAN single point with band energies (5 atoms, 490 k-points, bands at 224 k-points): 14 s on 4 vCPUs (Intel Xeon).", "Together these used 15 vCPU-minutes."]}}